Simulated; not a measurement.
{"formula": "AgCl2", "space_group": "C2/m", "property": "effective masses", "method": {"name": "r²SCAN+rVV10 without spin–orbit coupling or phonons, as the bare bands' conductivity masses, averaged over each edge's carriers at 300 K", "program": "The DFT code and BoltzTraP2 26.3.1"}, "notes": ["A carrier's mass is the harmonic mean over directions.", "The distance to the next band is the least at one k-point, among the states within 0.1 eV of the edge.", "The masses are averaged over magnetic domains.", "The moments are held in their order, which a real crystal may have lost at 300 K. Another order, even of nearly the same energy, can halve or double a heavy mass.", "Values are capped at 50 mₑ. A heavier mass is only rough, and the interpolation's noise can make it far too light.", "The magnetic cell is 4 times as large as the crystal's primitive cell. That folds the bands, so the next band can be the same one, brought from another wavevector.", "The remaining notes are on the crystal's structure and ground state.", "Without a U, the gap in r²SCAN+rVV10 of a compound with moments on an open d shell can be several times too narrow.", "r²SCAN+rVV10 can choose the wrong magnetic order, or give one to a crystal that really has none."], "caution": "Some of these results are doubtful; see the notes after them.", "structure": {"cell": {"a": 7.164, "b": 3.561, "c": 6.73, "beta": 123.28}, "sites": [["Ag", "2a", 0, 0, 0], ["Cl", "4i", 0.5061, 0, 0.2556]], "relaxed_in": "r²SCAN+rVV10", "starting_structure": "a calculated one, made by putting other elements into a structure from the Materials Project or the Crystallography Open Database and relaxing it with the learned potential PET-OMat"}, "values": {"electron_mass_mₑ": 4.1, "electron_masses_by_direction_mₑ": {"along c": 2.2, "along b": 3.8, "normal to the bc plane": "over 50"}, "electron_density_of_states_mass_mₑ": 13, "effective_density_of_conduction_states_at_300_K_per_cm3": 1.1e+21, "distance_to_the_next_conduction_band_of_its_spin_eV": 0.0, "hole_mass_mₑ": 2.1, "hole_masses_by_direction_mₑ": {"at 2° from c": 1.2, "along b": 1.8, "at 2° from the normal to the bc plane": 20}, "hole_density_of_states_mass_mₑ": 3.4, "effective_density_of_valence_states_at_300_K_per_cm3": 1.6e+20, "distance_to_the_next_valence_band_of_its_spin_eV": 0.14}, "ground_state": {"method": "r²SCAN+rVV10", "program": "dft", "energy_above_hull_meV_per_atom": 7, "magnetic_order": "antiferromagnetic"}, "notes_on_the_results": {"notes": ["Electrons: 2.25 mₑ along c, 3.83 along b and 55 normal to the bc plane, with a harmonic mean of 4.15. Their density-of-states mass, with all bands and valleys, is 12.7 mₑ. At the edge's own wavevector, the next band of its spin lies 0.14 eV higher. Among the states within 0.1 eV of the edge, that vertical distance falls to zero.", "The gap of these bands, 0.42 eV, is well under HSE06's, 1.44, so their edges may be other states than the real ones, or have other shapes.", "The remaining notes are on the crystal's structure and ground state.", "Learned potentials relaxed some other structures of this formula and put them higher, and DFT didn't calculate them, so one may still be lower.", "A non-collinear magnetic order, of which none was calculated, is likely to be lower.", "In its magnetic order, a distortion shifts atoms by up to 0.02 Å, which is averaged out in the structure that is given."], "on_the_method": {"known_error": "We have no test on magnets or on bands as narrow as its electrons', whose masses depend strongly on the functional, and whose real carriers often hop as small polarons."}}, "run_times": {"this_property": ["r²SCAN+rVV10 single point with band energies, 6 runs (12 atoms, 1,000 k-points, spin-polarised): from 1.7 min (bands at 320 k-points) to 2.9 min (bands at 102 k-points) on 16 vCPUs (Intel Xeon), summing to 13 min.", "BoltzTraP2, band interpolation and Boltzmann transport (12 atoms, 10 bands, 624 irreducible k-points): 11 s on 4 vCPUs (AMD EPYC).", "Together these used 3.6 vCPU-hours."]}}